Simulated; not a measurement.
{"formula": "KZn4P3", "space_group": "R-3m", "property": "point defect", "of": {"defect": "P vacancy", "site": ["P", "6c", 0, 0, 0.265]}, "method": {"name": "HSE06 supercell at one k-point, with the atoms held where r²SCAN left them after a search in PBEsol, and corrected for its size", "program": "VASP 6.6.1, with our DFT code for the band gap and the permittivities, and pydefect 0.10.1 for the correction", "known_error": "Seven anion vacancies' levels were 0.5 eV from measured ones on average."}, "notes": ["A shallow level's depth isn't the hybrid's own, since the model takes its mass and permittivity from the study in r²SCAN."], "caution": "Some of these results are doubtful; see the notes after them.", "values": {"host_band_gap_eV": 1.2, "stable_charges": [1, 0], "further_charges_may_be_stable": true, "transition_levels": [{"charges": "+1/0", "above_valence_band_eV": 1.2, "below_conduction_band_eV": 0.0, "kind": "shallow donor"}]}, "structure": {"cell": {"a": 4.015, "c": 34.23}, "sites": [["K", "3a", 0, 0, 0], ["Zn", "6c", 0, 0, 0.1964], ["Zn", "6c", 0, 0, 0.4134], ["P", "3b", 0, 0, 0.5], ["P", "6c", 0, 0, 0.265]], "relaxed_in": "r²SCAN", "starting_structure": "a measured one from the Crystallography Open Database"}, "ground_state": {"method": "r²SCAN", "program": "our DFT code", "energy_above_hull_meV_per_atom": 0, "magnetic_order": "none"}, "notes_on_the_results": {"notes": ["Charges from +3 to +1 were calculated, in a supercell of 56 atoms whose images lie 10.6 Å apart. There, at one mean-value k-point, away from Γ, VASP relaxed eight defect structures with PBEsol, and then, with r²SCAN, the best at each charge that the defect held. A relaxation stops, often at its first step in the second functional, once it is predicted to gain under 4 meV more in the first or 8 meV in the second, and that gain is counted. One that runs out of steps may have up to 50 meV left. The size correction (after Kumagai and Oba) uses a static permittivity of 18 to 29 by axis. Of two sites it is on the one that is lowest at a charge of +3, by 0.42 eV in PBEsol. Its other charges were started only there, and on another site its levels may differ.", "VASP then ran HSE06 on two of the defect's structures and on the perfect cell, with the atoms held. Those are the states that were stable in r²SCAN or might become so, and the hybrid hasn't tested any other charge. The valence-band top is the perfect cell's highest level, moved by r²SCAN's step from its k-point to the true top, and the gap of 1.2 eV is HSE06's by our DFT code.", "As the Fermi level rises through the gap, the defect's charge seems to go from +1 to 0. (+1/0) is shallow: no supercell had that charge, and a hydrogen-like model with a calculated band mass of 0.34 free-electron masses binds it by under 0.01 eV. No negative state was found to be stable in the gap.", "Counting from the valence-band top, the study from r²SCAN's energies, in the same gap, has (+1/0) shallow, under 0.01 eV from the conduction-band bottom by a hydrogen-like model.", "At a charge of +1, its 4 nearest Zn (at first 2.35 Å away) move by up to 0.3 Å outwards and 0.8 Å inwards.", "No run was made at a charge of 0, so a deeper state there isn't ruled out. No run was made at a negative charge, since the search stops where PBEsol shows no level of the defect's own for more electrons, so such a state isn't ruled out.", "The study in r²SCAN has these doubts, which the hybrid hasn't tested. With the Fermi level at the conduction-band bottom, Zn on P's site and a distant vacancy of Zn together cost 2.5 eV less, so there this vacancy may turn into such a pair. A separate search, for the crystal's doping limits, found this defect lower, with a formation energy at the valence-band top of 1.84 eV at a charge of −1, 2.84 eV at −2 and 3.89 eV at −3, though perhaps on another site. So a stable charge or a level may be missing or wrong here.", "The remaining notes are on the crystal's structure and ground state.", "Learned potentials relaxed some other structures of this formula and put them higher, and DFT didn't calculate them, so one may still be lower.", "At its size, the gap in r²SCAN is typically 20 to 40% too narrow, by our tests, and can be under half the real one."]}, "run_times": {"this_property": ["Our DFT code, r²SCAN single point (8 atoms, 100 k-points): 7 s on 4 vCPUs (Intel Xeon).", "Our DFT code, HSE06 single point with band energies (8 atoms, 98 k-points, bands at 1 k-point): 18 s on 16 vCPUs (AMD EPYC).", "Our DFT code, r²SCAN single point with band energies (8 atoms, 98 k-points, bands at 4 k-points): 7 s on 4 vCPUs (Intel Xeon).", "Our DFT code, r²SCAN DFPT Γ-point phonons, permittivity and Born charges with their ground state (8 atoms, 169 k-points, 512-point k-mesh for the density and further k-points of its own for the field's response): 2.1 min on 16 vCPUs (Intel Xeon).", "pydefect, finite-size charge corrections, 12 runs: 1 to 4 s each on 4 vCPUs, summing to 29 s.", "Its runs, timed or not, include those on the perfect crystal, and the semilocal search for the defect's structures."]}}